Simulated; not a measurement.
{"formula": "WMo3Te2Se6", "space_group": "P3m1", "property": "lattice thermal conductivity", "of": {"temperature_K": 300}, "method": {"name": "the phonons' Boltzmann equation with three-phonon, four-phonon and isotope scattering, and wave-like tunnelling between branches, on forces from r²SCAN+rVV10", "program": "The DFT code, phono3py 4.13 and FourPhonon 1.3, with our own scripts for the force constants", "known_error": "In our test of r²SCAN+rVV10 near 300 K on 14 crystals of layers or chains, and none of molecules, it was typically a factor of 1.4 from the measured value, and mostly too high."}, "notes": ["W and Mo are ordered here on sites with like surroundings, over which a real sample may mix them at random. The conductivity is the ordered model's. Scattering by disorder is left out, so the disordered alloy's may be several times lower, above all where it mixes unlike masses.", "The conductivity is a mean over directions, for the perfect lattice as it is at 0 K, whether or not that survives to this temperature.", "The force constants were fitted to the forces in 118 randomly displaced supercells, with Born charges found by perturbation theory with r²SCAN.", "Across weak bonds the value is the least sure: in three layered crystals, other random supercells moved it by 11 to 24%, and the ratio of the best direction to the worst by up to 37%.", "The strongest bonds set the cubic forces' share, which says little of a loosely held atom.", "The carriers' medians are weighted by the heat that each mode carries, and that of the free path needn't be the product of the other two. These medians follow whichever modes still carry the heat, so more scattering can raise them.", "The carriers' speed along a direction is only its part that way, and the figures that name no direction are of the mean.", "Branches are counted from the lowest at each wavevector.", "The phonons' mesh has 675 wavevectors, and a listed mode's share of the heat is that of all its equivalent wavevectors together. The modes nearest Γ also stand for the longer waves that the mesh misses, so their shares, and those of the lowest frequencies, depend on the mesh.", "The grains' walls are taken to scatter every phonon. The values by axis within one grain include tunnelling.", "An element's sites are numbered in the order in which the structure lists them.", "Wavevectors q are in the reciprocal axes of the conventional cell.", "The values leave out spin–orbit coupling.", "The remaining notes are on the crystal's structure and ground state.", "Without spin–orbit coupling, a narrow gap in r²SCAN+rVV10 of a compound of Sb, Te, Hg or Tl can be too wide as well as too narrow."], "caution": "Some of these results are doubtful; see the notes after them.", "values": {"conductivity_W_per_m_K": 27, "conductivity_by_axis_W_per_m_K": {"a": 40, "b": 40, "c": 1.2}, "isotopically_pure_conductivity_W_per_m_K": 29, "conductivity_in_100_nm_grains_W_per_m_K": 12, "conductivity_by_axis_within_one_100_nm_grain_W_per_m_K": {"a": 18, "b": 18, "c": 0.35}, "frequency_below_which_heat_is_carried_in_100_nm_grains_cm-1": {"50%": 81, "90%": 130}, "percent_of_heat_by_the_lowest_three_branches_in_100_nm_grains": 24, "lattice_thermal_diffusivity_mm2_per_s": 16, "isochoric_heat_capacity_MJ_per_m3_K": 1.76, "heat_carriers": {"median_free_path_nm": 120, "median_speed_km_per_s": 2.6, "median_lifetime_ps": 37, "percent_of_heat_capacity_that_carries_half_the_heat": 3.3}, "heat_carriers_along_the_best_direction": {"median_speed_km_per_s": 2.3, "median_lifetime_ps": 36, "percent_of_heat_capacity_that_carries_half_the_heat": 2.1}, "heat_carriers_along_the_worst_direction": {"median_speed_km_per_s": 1.4, "median_lifetime_ps": 150, "percent_of_heat_capacity_that_carries_half_the_heat": 0.04}, "frequency_below_which_heat_is_carried_cm-1": {"50%": 64, "90%": 115}, "percent_of_heat_by_frequency_cm-1": {"0 to 20": 3, "20 to 40": 21, "40 to 60": 21, "60 to 80": 21, "80 to 100": 16, "100 to 120": 10, "120 to 140": 4, "over 140": 4}, "percent_of_heat_by_branch": {"1": 8, "2": 8, "3": 8, "4": 8, "5": 6, "6": 7, "7 to 36": 56}, "modes_that_carry_the_most_heat": [{"branch": 8, "at": "q = (1/15, 0, 0)", "equivalent_wavevectors": 6, "frequency_cm-1": 36, "speed_km_per_s": 4.2, "lifetime_ps": 140, "percent_of_heat": 2.9}, {"branch": 8, "at": "q = (0, 1/15, 1/3)", "equivalent_wavevectors": 6, "frequency_cm-1": 36, "speed_km_per_s": 3.8, "lifetime_ps": 110, "percent_of_heat": 1.6}, {"branch": 9, "at": "q = (1/15, 1/15, 1/3)", "equivalent_wavevectors": 12, "frequency_cm-1": 59, "speed_km_per_s": 3.8, "lifetime_ps": 72, "percent_of_heat": 1.6}, {"branch": 8, "at": "q = (1/15, 0, 1/3)", "equivalent_wavevectors": 6, "frequency_cm-1": 36, "speed_km_per_s": 3.6, "lifetime_ps": 120, "percent_of_heat": 1.6}, {"branch": 10, "at": "q = (1/15, 0, 1/3)", "equivalent_wavevectors": 6, "frequency_cm-1": 39, "speed_km_per_s": 4.3, "lifetime_ps": 110, "percent_of_heat": 1.3}, {"branch": 1, "at": "q = (1/15, 0, 0)", "equivalent_wavevectors": 6, "frequency_cm-1": 14, "speed_km_per_s": 2.0, "lifetime_ps": 180, "percent_of_heat": 1.3}, {"branch": 10, "at": "q = (0, 1/15, 1/3)", "equivalent_wavevectors": 6, "frequency_cm-1": 39, "speed_km_per_s": 4.3, "lifetime_ps": 100, "percent_of_heat": 1.2}, {"branch": 2, "at": "q = (1/15, 0, 0)", "equivalent_wavevectors": 6, "frequency_cm-1": 23, "speed_km_per_s": 2.9, "lifetime_ps": 120, "percent_of_heat": 1.1}], "heat_capacity_weighted_anharmonic_linewidth_percent_of_frequency": 0.33, "cubic_forces_at_classical_thermal_displacements_percent_of_harmonic": 12, "four_phonon_percent_of_heat_carrying_phonons_scattering": 2, "tunnelling_percent_of_conductivity": 0}, "structure": {"cell": {"a": 3.358, "c": 26.798}, "sites": [["W", "1a", 0, 0, 0], ["Mo", "1a", 0, 0, 0.4854], ["Mo", "1b", "1/3", "2/3", 0.243], ["Mo", "1b", "1/3", "2/3", 0.7423], ["Te", "1a", 0, 0, 0.6726], ["Te", "1a", 0, 0, 0.8119], ["Se", "1a", 0, 0, 0.1818], ["Se", "1a", 0, 0, 0.3042], ["Se", "1b", "1/3", "2/3", 0.0614], ["Se", "1b", "1/3", "2/3", 0.4243], ["Se", "1b", "1/3", "2/3", 0.5467], ["Se", "1b", "1/3", "2/3", 0.9386]], "relaxed_in": "r²SCAN+rVV10", "starting_structure": "a calculated one from the Alexandria database"}, "ground_state": {"method": "r²SCAN+rVV10", "program": "dft", "energy_above_hull_meV_per_atom": 25, "magnetic_order": "none"}, "notes_on_the_results": {"notes": ["The conductivity would be 3% higher without four-phonon scattering, and 14% lower in the relaxation-time approximation.", "Our own correction for the longest sound waves, which phono3py's mesh samples poorly, gives 6% of the conductivity.", "By the fitted force constants, the lowest optical mode at Γ is 16 cm⁻¹, moving the atoms mostly perpendicular to c, with 36% of its kinetic energy on Se, 24% on Te (13% on Te1 and 12% on Te2), 23% on Mo and 16% on W; and the lowest mode of the waves that double the cell, at A, is 8 cm⁻¹, moving the atoms mostly perpendicular to c, with 34% of its kinetic energy on Te (17% on Te2 and 17% on Te1), 27% on Se, 22% on W and 17% on Mo (13% on Mo3). Under 40 cm⁻¹ the fit can be off by tens of cm⁻¹, and can hide a weak instability. A mode can be low because its atoms are heavy, so these shares needn't show which atom is held most loosely.", "In its harmonic spectrum, by frozen waves, a mode at Γ or on the zone's boundary is too soft, beside the calculation's noise, to be sure of its frequency or that it's real."]}, "run_times": {"this_property": ["Drawing of randomly displaced supercells: 1 s on 4 vCPUs (AMD EPYC).", "r²SCAN+rVV10 single point, 122 runs: from 10 s (36 atoms, 9 k-points) to 68 s (48 atoms, 10 k-points) on 16 vCPUs, summing to 40 min.", "r²SCAN DFPT permittivity and Born charges with their ground state (12 atoms, 225 k-points, further k-points of its own for the field's response): 66 s on 16 vCPUs (AMD EPYC).", "phono3py and FourPhonon, phonon Boltzmann transport with three-phonon scattering and randomly sampled four-phonon processes, after a fit of force constants to given forces (12 atoms, 675 three-phonon q-points): 8.8 min on 16 vCPUs (AMD EPYC).", "Together these used 13 vCPU-hours."]}}